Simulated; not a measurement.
{"formula": "NbAu", "space_group": "Cmme", "property": "Bader charges", "method": {"name": "r²SCAN, with Bader's analysis of the density", "program": "our DFT code", "known_error": "In our tests on over 100 crystals, our DFT code's and VASP's mean charges of an element differed by 0.01 e in the median, and by about 0.3 e at most, in perchlorates, where our DFT code's match a calculation with all the electrons."}, "notes": ["A Bader charge is not an oxidation state: in a salt it's usually smaller, and in an alloy it also counts how the atoms share the space.", "Our own script averages the atoms' charges, and gives any maximum of the density on a bond between two like atoms of a non-metal or metalloid to those atoms.", "Electrons between the atoms, as in an electride, count as an atom's unless the density has a maximum there.", "The values leave out spin–orbit coupling."], "structure": {"cell": {"a": 3.684, "b": 4.31, "c": 8.896}, "sites": [["Nb", "4g", 0, 0.25, 0.1273], ["Au", "4g", 0, 0.25, 0.6296]], "relaxed_in": "r²SCAN", "starting_structure": "a calculated one from the Alexandria database"}, "values": {"mean_charges_e": {"Nb": 0.49, "Au": -0.49}, "mean_basin_volumes_Å3": {"Nb": 16.2, "Au": 19.1}}, "ground_state": {"method": "r²SCAN", "program": "our DFT code", "energy_above_hull_meV_per_atom": 41, "magnetic_order": "none"}, "run_times": {"this_property": ["Our DFT code, r²SCAN single point with Bader charges (4 atoms, 3,240 k-points): 35 s on 4 vCPUs (AMD EPYC)."]}}